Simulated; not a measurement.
{"formula": "SrMg11Pt", "space_group": "C2/m", "property": "electric field gradients and quadrupole couplings", "method": {"name": "r²SCAN", "program": "dft", "known_error": "In our tests on 74 crystals, 83 quadrupole couplings of various elements lay typically 10% from the measured ones, and within 25% four times in five, though small ones can be far off."}, "notes": ["Spin–orbit coupling is left out, which can move the gradients at and beside Pt. In our tests it moved some heavy elements' by next to nothing, and Bi's in Bi₂Se₃ by over half."], "caution": "Some of these results are doubtful; see the notes after them.", "structure": {"cell": {"a": 5.733, "b": 14.449, "c": 7.731, "beta": 110.58}, "sites": [["Sr", "2a", 0, 0, 0], ["Mg", "2c", 0, 0, 0.5], ["Mg", "4e", 0.25, 0.25, 0], ["Mg", "8j", 0.0973, 0.3954, 0.2281], ["Mg", "8j", 0.1935, 0.1688, 0.3642], ["Pt", "2d", 0, 0.5, 0.5]], "relaxed_in": "r²SCAN", "starting_structure": "a calculated one from the Alexandria database"}, "values": {"sites": null}, "ground_state": {"method": "r²SCAN", "program": "dft", "energy_above_hull_meV_per_atom": 35, "magnetic_order": "none"}, "notes_on_the_results": {"notes": ["The gradients are for atoms at rest. Vzz is the tensor's principal value of largest size, in 10²¹ V/m², and η its asymmetry. A site's number counts its element's sites in the structure's order. None is given as a value, since a gradient at Pt didn't settle.", "The gradient at Pt didn't settle, since its Vzz of about −1.95 changes by 0.64 on a coarser mesh of k-points.", "Vzz at other sites: Sr +0.96, Mg1 −1.61, Mg2 +0.63, Mg3 −1.31, Mg4 −0.75.", "At another element's site that isn't called unsure, a coarser mesh of k-points may change the gradient by up to a quarter, or by 0.04 × 10²¹ V/m² where it is small."]}, "run_times": {"this_property": ["r²SCAN single point with electric field gradients, 2 runs (13 atoms, 800 eV cutoff): 43 s (375 k-points) and 83 s (768 k-points) on 16 vCPUs (AMD EPYC)."]}}